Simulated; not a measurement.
{"formula": "TlCoGaF6", "space_group": "C2", "property": "Bader charges", "method": {"name": "r²SCAN+U (U = 2.3 eV on Co), with Bader's analysis of the density", "program": "our DFT code", "known_error": "In our tests on over 100 crystals, our DFT code's and VASP's mean charges of an element differed by 0.01 e in the median, and by about 0.3 e at most, in perchlorates, where our DFT code's match a calculation with all the electrons."}, "notes": ["A Bader charge is not an oxidation state: in a salt it's usually smaller, and in an alloy it also counts how the atoms share the space.", "Our own script averages the atoms' charges, and gives any maximum of the density on a bond between two like atoms of a non-metal or metalloid to those atoms.", "The values leave out spin–orbit coupling.", "The remaining notes are on the crystal's structure and ground state.", "The crystal's structure is within 0.1 Å of space group P312.", "In our tests on five chlorides and bromides, the gap in r²SCAN with a U was up to 1.5 eV too narrow. We have tested no fluoride, whose gap may be several eV too narrow.", "r²SCAN+U can choose the wrong magnetic order, or give one to a crystal that really has none.", "With a U, an order of the d orbitals can distort a crystal far more than it really does."], "caution": "The crystal's structure or ground state is in some doubt; see the notes after the results.", "structure": {"cell": {"a": 5.298, "b": 9.161, "c": 6.025, "beta": 90.16}, "sites": [["Tl", "2a", 0, 0, 0], ["Co", "2b", 0, 0.6671, 0.5], ["Ga", "2b", 0, 0.3337, 0.5], ["F", "4c", 0.1159, 0.4899, 0.6809], ["F", "4c", 0.1724, 0.1934, 0.6777], ["F", "4c", 0.2041, 0.8166, 0.6766]], "relaxed_in": "r²SCAN+U (U = 2.3 eV on Co)", "starting_structure": "a calculated one from the Alexandria database"}, "values": {"mean_charges_e": {"Tl": 0.93, "Co": 1.54, "Ga": 2.18, "F": -0.78}, "mean_basin_volumes_Å3": {"Tl": 31.9, "Co": 9.6, "Ga": 6.5, "F": 15.3}}, "ground_state": {"method": "r²SCAN+U", "program": "our DFT code", "energy_above_hull_meV_per_atom": 27, "magnetic_order": "ferromagnetic", "kind_of_order_is_decided_in_this_method": false}, "notes_on_the_results": {"notes": ["The basins leave out 4% of the cell, where the density is under 0.001 electrons per bohr³.", "The remaining notes are on the crystal's structure and ground state.", "The crystal's relaxation began in space group P312 with 9 atoms in the primitive cell, and didn't keep that symmetry.", "The magnetic order is undecided, since the lowest states are too close to rank with confidence."]}, "run_times": {"this_property": ["Our DFT code, r²SCAN+U single point with Bader charges (9 atoms, 294 k-points, spin-polarised): 57 s on 16 vCPUs (Intel Xeon)."]}}